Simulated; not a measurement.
{"formula": "Na5ReO6", "space_group": "C2/m", "property": "dielectric response", "method": {"name": "r²SCAN perturbation theory, at 0 K", "program": "dft", "known_error": "In our tests against measurements, in r²SCAN, electronic permittivities under 5, in transition metals' compounds, were typically 10% off (4 crystals), and static ones under 20 were 4% off (85, mostly measured at room temperature)."}, "notes": ["The indices and the reflectance, at normal incidence, hold well below the gap and above the vibrations, and the polarisability is by Clausius and Mossotti's relation. A single permittivity is a mean over directions, and the single index and the reflectance follow from the mean electronic permittivity. The principal indices are listed lowest first, and the birefringence is their spread.", "Tensors have x along a and y in the plane of a and b, and a Born tensor is that of the atom at its site's listed position, with a row for each direction of the field. An element's sites are numbered in the structure's order.", "The listed frequencies are harmonic, at Γ and transverse, with each degenerate set given once. Stability away from Γ wasn't calculated.", "The values leave out spin–orbit coupling.", "The remaining notes are on the crystal's structure and ground state.", "The gap in r²SCAN is typically 20 to 30% too narrow, by our tests."], "values": {"static_permittivity": 13.3, "electronic_permittivity": 3.38, "ionic_permittivity": 9.92, "refractive_index": 1.84, "principal_refractive_indices": [1.823, 1.846, 1.85], "birefringence": 0.028, "reflectance_below_the_gap": 0.087, "electronic_polarisability_Å3_per_formula_unit": 15.0, "static_permittivity_tensor": [[18.4, 0, -4.6], [0, 9.84, 0], [-4.6, 0, 11.7]], "electronic_permittivity_tensor": [[3.42, 0, -0.01], [0, 3.41, 0], [-0.01, 0, 3.32]], "born_charges_e": [{"site": "Na1", "mean": 1.12, "tensor": [[1.34, 0, 0.08], [0, 0.59, 0], [0.06, 0, 1.43]]}, {"site": "Na2", "mean": 1.15, "tensor": [[0.8, 0, -0.06], [0, 1.19, 0], [-0.02, 0, 1.45]]}, {"site": "Na3", "mean": 0.98, "tensor": [[1.21, 0, 0.03], [0, 1.2, 0], [-0.01, 0, 0.52]]}, {"site": "Re", "mean": 6.67, "tensor": [[6.8, 0, 0], [0, 6.83, 0], [0.03, 0, 6.38]]}, {"site": "O1", "mean": -1.97, "tensor": [[-2.83, 0, 1.09], [0, -1.17, 0], [1.01, 0, -1.92]]}, {"site": "O2", "mean": -2.02, "tensor": [[-1.62, 0.71, -0.55], [0.67, -2.47, 0.96], [-0.51, 0.87, -1.98]]}], "infrared_active_frequencies_cm-1": [64, 152, 170, 211, 224, 229, 263, 263, 285, 327, 345, 347, 391, 391, 400, 558, 564, 605], "permittivity_that_each_adds": [4.27, 0.28, 0.37, 0.16, 0.18, 0.07, 0.4, 0.31, 0.51, 0.0, 0.02, 0.06, 0.87, 0.81, 0.56, 0.36, 0.37, 0.34], "other_optical_frequencies_cm-1": [174, 198, 199, 244, 254, 259, 290, 291, 308, 476, 486, 496, 558, 584, 772], "highest_polar_longitudinal_frequency_cm-1": 730}, "structure": {"cell": {"a": 5.639, "b": 9.668, "c": 5.564, "beta": 110.62}, "sites": [["Na", "2a", 0, 0, 0], ["Na", "4g", 0, 0.3271, 0], ["Na", "4h", 0, 0.1662, 0.5], ["Re", "2d", 0, 0.5, 0.5], ["O", "4i", 0.2968, 0, 0.7045], ["O", "8j", 0.2088, 0.3613, 0.7136]], "relaxed_in": "r²SCAN", "starting_structure": "a calculated one from the Materials Project"}, "ground_state": {"method": "r²SCAN", "program": "dft", "energy_above_hull_meV_per_atom": 0, "magnetic_order": "none"}, "notes_on_the_results": {"notes": ["Of the 9.92 that the ions add to the mean permittivity, 4.27 comes from the vibration at 64 cm⁻¹ (kinetic energy 90% Na), 0.87 from that at 391 cm⁻¹ (72% O, 15% Re and 13% Na) and 0.81 from that at 391 cm⁻¹ (76% O and 16% Re). The polar vibrations' mean frequency, weighted by what each adds and taken over inverse squares, is 94 cm⁻¹.", "The lowest optical vibration's kinetic energy is 90% Na, and the highest one's 100% O.", "The structure's symmetry forbids piezoelectricity."]}, "run_times": {"this_property": ["r²SCAN DFPT Γ-point phonons, permittivity and Born charges with their ground state (12 atoms, 5×5×5 k-mesh, further k-points of its own for the field's response): 5 s on one H100 GPU."]}}